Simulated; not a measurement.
{"formula": "Ba2Pd7ZnP3", "space_group": "I-4m2", "property": "optical response and colour of a metal", "method": {"name": "r²SCAN", "program": "dft", "known_error": "In our tests on 21 metals, its reflectance near 633 nm missed the measured one by 4 percentage points in the median, but by 19 to 28 in copper, TiN and AuAl₂, and in an earlier test by 38 in VN."}, "notes": ["The spectrum is that of independent particles, without local fields or spin–orbit coupling. The free electrons' damping isn't calculated, but taken as 0.1 eV. The transitions between bands are smeared by 0.1 eV, and their lifetimes, which would smooth peaks and dips, are left out.", "A reflectance is a flat surface's at normal incidence, and the colour is that of its mirror reflection in daylight. They and ε are means over polarisations. The film is free-standing and has that mean ε, and the sunlight is AM1.5G. The sphere is far smaller than the wavelength, and a value for a range is a mean over photon energy.", "The lowest plasmon is taken as the first energy at which ε₁ rises through zero with an ε₂ under 2, or under 5 if that zero is sharp. The strongest peak of energy loss can lie far higher. Over 8 eV ε₁ often grazes zero, so the plasmon can be many eV wide, and another zero could have counted. Its energy hasn't been tested against measurement."], "values": {"unscreened_plasma_energy_of_free_electrons_eV": 3.45, "least_unscreened_plasma_energy_over_polarisations_eV": 1.76, "polarisation_of_plasmon_and_onset": "across c", "lowest_plasmon_eV": 12.18, "interband_onset_eV": null, "reflectance_percent": {"450 nm": 48, "550 nm": 46, "633 nm": 48, "650 nm": 47}, "permittivity_at_633_nm": {"ε1": 0.91, "ε2": 15}, "interband_ε2": {"0.5 eV": 46, "0.75 eV": 45, "1 eV": 30, "1.25 eV": 18, "1.5 eV": 14, "2 eV": 15, "3 eV": 8.5, "5 eV": 5.3}, "colour_CIELAB": {"L*": 74, "a*": 2, "b*": 1, "C*": 2}, "sunlight_absorbed_by_an_opaque_piece_percent": 45, "daylight_through_a_10_nm_film_percent": 33, "width_of_hyperbolic_range_eV": 0.0, "absorption_of_a_small_sphere_in_water_um2_per_um3": {"400 to 700 nm": 22, "700 to 1350 nm": 8.3}, "mean_interband_ε2_from_800_to_2500_nm": 29}, "structure": {"cell": {"a": 4.29, "c": 26.22}, "sites": [["Ba", "4e", 0, 0, 0.3394], ["Pd", "2a", 0, 0, 0], ["Pd", "4e", 0, 0, 0.2063], ["Pd", "4f", 0, 0.5, 0.0631], ["Pd", "4f", 0, 0.5, 0.5635], ["Zn", "2b", 0, 0, 0.5], ["P", "2c", 0, 0.5, 0.25], ["P", "4e", 0, 0, 0.1089]], "relaxed_in": "r²SCAN", "starting_structure": "a calculated one, made by putting other elements into a structure from the Materials Project or the Crystallography Open Database and relaxing it with the learned potential PET-OMat"}, "ground_state": {"method": "r²SCAN", "program": "dft", "energy_above_hull_meV_per_atom": 46, "magnetic_order": "none"}, "notes_on_the_results": {"notes": ["The free electrons' plasma energy is 3.45 eV (4.0 across c and 1.8 along c). The plasmon is given for light polarised across c, where the crystal conducts best. That polarisation's ε₁ first rises through zero at 2.27 eV, but with an ε₂ of 10 that is too damped to count as a plasmon. The lowest zero that is sharp, or has little loss, is the plasmon at 12.18 eV.", "For light polarised across c, the ε₂ of the transitions between bands is already over 1 at 0.3 eV, the lowest energy that is looked at, so no onset is given. A clear window, in which it stays under 1 just above the plasmon, is looked for only where the plasmon lies under 5 eV.", "At 633 nm, by axis, ε is −0.71 + 13i across c and 4.2 + 19i along c.", "The absorption of a small sphere of it in water has no strong, clear peak between 0.5 and 5 eV, but rises to 58 μm² per μm³ by 5 eV. The sphere's plasmon needs ε₁ near −3.5 and a small ε₂.", "From 3.23 eV to 3.69 eV, ε₁ is negative for one polarisation and positive for another, and that is the widest of several such stretches. But to count as hyperbolic it has to be larger in size than ε₂ in both, and no such range is 0.05 eV wide. Within that stretch it comes nearest at 3.56 eV, where ε is 0.37 + 7.5i across c and −1.4 + 5.7i along c."]}, "run_times": {"this_property": ["r²SCAN single point with independent-particle optics (13 atoms, 256 k-points, 128-point k-mesh for the optics, 205 bands, k·p interpolation between the k-points): 2.7 min on 4 vCPUs (Intel Xeon)."]}}